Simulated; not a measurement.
{"formula": "WPd4", "space_group": "I4/m", "property": "relaxed structure and formation energy", "method": {"name": "r²SCAN", "program": "dft", "known_error": "On alloys and other crystals with few anions or none in our tests, it missed measured formation enthalpies by 0.05 eV per atom and volumes by 1.5% on average. Its competing phases and elements may have used any of our builds. Put on one zero, their energies agreed within 0.13 meV per atom in nine of ten, but about one magnetic run in fifty ended in another state."}, "notes": ["A learned potential took the relaxation's first steps, and DFT finished it. No distortion of lower symmetry was looked for, except any that an order of spins or orbitals brings, so the crystal may be unstable against one.", "The values with spin–orbit coupling rest on a further run, with no atom moved. All the others leave it out.", "The hull is built from a list of measured and predicted phases of these elements, in the same method. Most of those were relaxed by a learned potential and then loosely by DFT, which in a few left the potential's cell as it was.", "In our tests the cohesive energies of 22 transition metals missed by 0.4 eV per atom on average, and a compound carries its elements' errors in proportion.", "The states at the Fermi level are averaged over about 0.1 eV.", "The formation energy is relative to bcc W and fcc Pd (ferromagnetic in r²SCAN, unlike the real metal; the moments lower that metal by about 10 meV per Pd atom)."], "structure": {"cell": {"a": 6.217, "c": 3.83}, "sites": [["W", "2a", 0, 0, 0], ["Pd", "8h", 0.2063, 0.398, 0]], "relaxed_in": "r²SCAN", "before_relaxation": {"source": "a calculated one from the Open Quantum Materials Database", "space_group": "I4/m", "cell": {"a": 6.248, "c": 3.865}, "sites": [["W", "2a", 0, 0, 0], ["Pd", "8h", 0.2062, 0.3977, 0]]}}, "values": {"formation_energy_eV_per_atom": -0.071, "energy_above_hull_meV_per_atom": 25, "cohesive_energy_eV_per_atom": 4.94, "band_gap_eV": 0.0, "states_at_fermi_level_per_eV_per_atom": 0.77, "unenhanced_sommerfeld_coefficient_mJ_per_K2_per_mol_of_atoms": 1.82, "density_g_per_cm3": 13.67, "volume_Å3_per_atom": 14.8, "magnetic_order": "none", "formation_energy_with_spin_orbit_eV_per_atom": -0.066, "band_gap_with_spin_orbit_eV": 0.0, "states_at_fermi_level_with_spin_orbit_per_eV_per_atom": 0.77, "dimensions_of_bonding": 3, "is_polar": false, "nearest_neighbours_Å": {"Pd–Pd": 2.71, "W–Pd": 2.72}, "neighbours": {"W": "12 Pd (8 at 2.72 and 4 at 2.79 Å) [cuboctahedron]", "Pd": "9 Pd at 2.71 to 2.86 Å and 3 W (2 at 2.72 and 1 at 2.79 Å) [cuboctahedron]"}, "shortest_distances_of_other_pairs_Å": {"W–W": 3.83}, "lowest_mixture_of_other_formulas": [{"formula": "WPd8", "space_group": "I4/mmm", "share_of_atoms": 0.9, "formation_energy_eV_per_atom": -0.107, "structure_is_from": "Alexandria"}, {"formula": "W", "share_of_atoms": 0.1}], "energy_above_that_mixture_meV_per_atom": 25}, "notes_on_the_results": {"notes": ["Learned potentials relaxed some other structures of this formula and put them higher, and DFT didn't calculate them. The nearest is in space group R-3m, and is estimated to lie about 80 meV per atom higher.", "The relaxed crystal is itself among the listed phases, one built by analogy with a form of WNi₄.", "No lower state came from starting with parallel or opposed spins."]}, "run_times": {"relaxation_and_ground_state": ["The learned potential PET-MAD, first guess at the structure, which DFT may not use (5 atoms): 11 s on 4 vCPUs (Intel Xeon).", "r²SCAN single point, 13 runs: from 6 s (5 atoms, 160 k-points, spin-polarised) to 18 s (5 atoms, 500 k-points, spin-polarised, light settings) on 4 vCPUs (Intel Xeon), summing to 2.5 min.", "r²SCAN single point, 3 runs (10 atoms, spin-polarised, light settings): from 4 s (250 k-points) to 11 s (324 k-points) on 16 vCPUs, summing to 25 s.", "r²SCAN relaxation (5 atoms, 500 k-points, 6 steps): 9 s on 4 vCPUs (Intel Xeon).", "r²SCAN single point with band energies (5 atoms, 640 k-points, bands at 411 k-points): 30 s on 4 vCPUs (Intel Xeon).", "r²SCAN single point with density of states (5 atoms, 360 k-points, 2,880-point k-mesh for the density of states): 11 s on 4 vCPUs (Intel Xeon).", "r²SCAN+SOC single point with density of states (5 atoms, 360 k-points, 2,880-point k-mesh for the density of states): 14 s on 16 vCPUs (Intel Xeon).", "Together these used 24 vCPU-minutes."]}}